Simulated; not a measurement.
{"material": "amorphous Al₆₀La₄₀ oxynitride with 44% N", "nominal_atomic_percent": {"Al": 26.91, "La": 17.94, "N": 24.26, "O": 30.88}, "how_its_cells_were_made": "The learned potential PET-MAD-S 1.6 cooled 6 melts of about 97 atoms (starting temperature 3300 to 4000 K) at 73 to 87 K/ps, with its pressure corrected to DFT's, to 45% of their starting temperature, and then to 300 K in a few ps. VASP, in r²SCAN+rVV10 without spin, then relaxed each glass's atoms and volume at 0 K. Springs kept the hot anions from pairing. So fast a quench leaves more disorder than a real glass has, and the composition may really crystallise or unmix.", "cell": "Number 4 of 6. One cell's values scatter about the glass's.", "atoms_in_the_cell": {"Al": 26, "La": 18, "N": 24, "O": 30}, "structure": {"method": "A learned potential's quench, last relaxed in r²SCAN+rVV10 by our DFT code.", "cubic_cell_side_angstrom": 11.221, "positions_angstrom": {"Al": [[3.45, 7.88, 9.59], [7.44, 0.68, 1.25], [9.2, 7.42, 1.53], [10.31, 1.56, 8.33], [5.75, 6.4, 5.53], [7.59, 10.12, 6.86], [6.84, 0.49, 4.87], [7.44, 5.63, 0.74], [3.36, 4.57, 6.02], [7.68, 2.24, 7.02], [8.36, 5.07, 5.97], [2.24, 6.6, 7.68], [9.7, 11.06, 5.91], [1.03, 9.09, 0.91], [2.3, 2.89, 3.5], [3.62, 9.23, 0.65], [8.89, 6.17, 3.77], [3.76, 8.36, 3.19], [3.16, 4.41, 9.34], [6.19, 8.72, 0.49], [9.98, 9.02, 4.47], [0.49, 3.42, 9.91], [6.05, 3.51, 0.08], [8.77, 4.31, 9.2], [10.74, 0.8, 0.14], [9.19, 0.19, 2.96]], "La": [[1.58, 10.69, 8.51], [7.2, 7.43, 8.96], [3.37, 5.61, 1.03], [0.35, 6.54, 10.5], [1.55, 10.6, 4.21], [10.36, 7.32, 7.0], [6.86, 8.65, 3.73], [5.56, 0.09, 9.87], [3.99, 1.61, 6.72], [5.77, 4.58, 8.14], [9.27, 9.64, 10.53], [2.88, 2.06, 0.33], [0.44, 3.95, 6.3], [10.62, 3.88, 1.74], [4.63, 0.18, 2.63], [1.04, 6.52, 3.78], [4.17, 9.02, 6.44], [6.09, 3.84, 3.82]], "N": [[4.97, 8.76, 10.3], [0.54, 2.63, 8.3], [5.07, 8.86, 1.94], [2.31, 8.11, 11.06], [7.31, 4.58, 10.36], [2.1, 5.85, 5.97], [10.6, 8.25, 0.72], [10.32, 10.87, 4.18], [7.36, 0.06, 3.14], [8.32, 5.48, 7.78], [5.09, 4.72, 5.7], [9.0, 9.26, 6.05], [9.32, 0.86, 1.3], [7.6, 7.51, 0.44], [10.01, 5.54, 5.16], [2.43, 8.45, 8.04], [7.3, 6.02, 4.65], [3.63, 6.13, 8.96], [8.09, 0.66, 6.25], [1.93, 4.25, 10.61], [8.88, 5.55, 1.97], [9.12, 7.98, 3.29], [6.1, 1.78, 0.7], [2.24, 9.3, 2.32]], "O": [[4.54, 3.63, 10.3], [3.39, 3.74, 7.69], [5.85, 7.21, 7.09], [0.34, 8.45, 5.0], [10.81, 0.31, 7.13], [8.88, 2.67, 8.27], [10.05, 0.55, 9.74], [7.78, 3.41, 5.71], [9.62, 7.93, 9.11], [10.23, 4.38, 10.24], [3.17, 6.68, 2.98], [0.82, 5.63, 1.58], [0.6, 10.64, 0.09], [6.21, 10.18, 5.7], [3.81, 11.04, 0.44], [2.74, 3.08, 5.21], [4.91, 7.64, 4.6], [0.67, 3.55, 3.65], [0.45, 2.26, 0.15], [5.95, 4.81, 1.41], [7.09, 10.34, 0.37], [3.35, 3.57, 2.25], [2.47, 1.22, 2.95], [2.61, 10.98, 6.43], [6.1, 2.2, 7.82], [3.53, 0.65, 8.93], [5.49, 1.59, 4.66], [7.21, 9.86, 8.53], [3.86, 9.87, 4.27], [0.63, 5.95, 8.2]]}}, "density": {"method": "The volume that VASP's r²SCAN+rVV10 gave after the learned potential's quench.", "known_error": "It was 4% from the measured density (root mean square) in 45 oxide glasses and dense films.", "g_per_cm3": 4.72}, "thermal_conductivity": {"method": "Calculated by the harmonic theory of Allen and Feldman, in r²SCAN+rVV10 without spin, by our plane-wave PAW DFT code. That relaxed the cell's atoms again at its volume, to 0.003 eV/Å, and found its force constants by perturbation theory, at 500 eV and Γ. They were interpolated to 4×4×4 wavevectors, with the long-ranged forces of the Born charges. A mode's diffusivity sums its couplings to the others by the heat flux, and we gave that sum's delta function a Gaussian's standard deviation of 1.2 meV, which is four spacings of the lower half of the modes. The modes have Bose–Einstein statistics, and the structure is frozen at every temperature. Anharmonicity, the long free paths of sound waves, any electrons' heat and a film's interfaces are left out.", "known_error": "It usually reads low, and it failed its check on films. For about 55 bulk oxide glasses at room temperature, it gave a median 0.8 of the measured value, and 0.65 to 1.1 for eight in ten. About a quarter of those were measured as diffusivities, which we multiplied by our own heat capacities. For 19 oxide and nitride films the median was 0.8 too, but that range was 0.5 to 1.6, and it predicted the changes between one laboratory's films no better than assuming none. In–Zn and In–Ga–Zn oxides read 0.45 to 0.75, and no oxide of Hf or Zr could be checked. Other temperatures are nearly unchecked, and the cold values can be much lower still, as Si₃N₄'s was at 100 K.", "at_300_k_w_per_m_k": 0.842, "along_x_y_and_z_at_300_k_w_per_m_k": [0.817, 0.816, 0.892], "by_temperature_w_per_m_k": {"100 K": 0.378, "150 K": 0.554, "200 K": 0.684, "250 K": 0.776, "300 K": 0.842, "400 K": 0.924, "500 K": 0.97, "600 K": 0.997}}, "dielectric_response": {"method": "Perturbation theory in r²SCAN+rVV10 by our DFT code, on a shifted 2×2×2 mesh, with the ions' part from the harmonic modes at Γ. One soft mode can dominate that part in a cell.", "known_error": "These weren't themselves checked against measurements. In 356 oxide cells both constants were a median 2% above those of a method in VASP, whose static constant erred by about 25% against measured oxides. That one was 1.6 to 1.8 times too high for five of nine films with much La or Zr, and only 0.4 to 0.6 of the four highest measured constants, those of Nb₂O₅, SrTa₂O₆, LaLuO₃ and a bismuth borate.", "electronic_dielectric_constant": 4.34, "static_dielectric_constant": 19.1, "mean_born_charges_e": {"Al": 2.45, "La": 4.01, "N": -2.66, "O": -2.4}}, "run_times": ["r²SCAN+rVV10 relaxation, perturbation theory with a field and Allen–Feldman sums in our DFT code (98 atoms): 565 s on 16 vCPUs (AMD EPYC)."]}